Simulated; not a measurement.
{"formula": "YAl3N4", "space_group": "Cm", "property": "vacancy", "of": {"defect": "Al vacancy", "charge": 0}, "method": {"name": "r²SCAN supercell, relaxed in a fixed cell", "program": "dft", "known_error": "In 25 pure metals the vacancy's energy was 0.3 eV from the measured one on average and up to 1.1 eV off, and five vacancies other than O's in compounds with a gap were 0.2 to 1.1 eV too low; no alloy or metallic compound was checked, and of magnetic compounds only two oxides, whose O vacancies were 0.3 and 0.9 eV too high."}, "notes": ["Only the neutral defect was calculated, though in a crystal with a gap a charged one may cost less.", "An element's sites are numbered in the order in which the structure lists them.", "The remaining notes are on the crystal's structure and ground state.", "The gap in r²SCAN is typically 20 to 30% too narrow, by our tests."], "structure": {"cell": {"a": 11.845, "b": 3.27, "c": 5.734, "beta": 118.32}, "sites": [["Y", "2a", 0, 0, 0], ["Al", "2a", 0.236, 0, 0.8851], ["Al", "2a", 0.4981, 0, 0.4855], ["Al", "2a", 0.7509, 0, 0.4139], ["N", "2a", 0.0531, 0, 0.6809], ["N", "2a", 0.3038, 0, 0.2897], ["N", "2a", 0.5733, 0, 0.2668], ["N", "2a", 0.7878, 0, 0.784]], "relaxed_in": "r²SCAN", "starting_structure": "an ordered model of a disordered alloy, made by putting other elements into a structure from the Materials Project or the Crystallography Open Database and relaxing it with the learned potential PET-OMat"}, "values": {"formation_energy_with_its_atom_put_in_its_element_eV": null, "element_as": null, "change_of_net_moment_muB": null}, "ground_state": {"method": "r²SCAN", "program": "dft", "energy_above_hull_meV_per_atom": 276, "magnetic_order": "none"}, "notes_on_the_results": {"notes": ["Its energy isn't settled. Of the 39 atoms over 5.0 Å away, it moves 3 by more than the 0.5 Å that is allowed. The largest such move is N's 0.68 Å, so the supercell may be too small for it, or the crystal unstable. In a supercell of 80 atoms that repeats every 10.1 Å, the calculation gave 5.68 eV for the vacancy on Al1, against fcc Al (space group Fm-3m). The cell's net moment changed by 1.00 μB. A lone vacancy's energy in this crystal may be very different, so nothing here counts as a value. A learned potential (PET-OMat) gave DFT its first guess. Four further starting structures for DFT, on one of the sites, had a new bond between two of the vacancy's anions. Those gave no clearly lower form."]}, "run_times": {"this_property": ["The learned potential PET-OMat, relaxations of a supercell with a vacancy (79 atoms, 3 defect positions): 66 s on 16 vCPUs (Intel Xeon).", "r²SCAN relaxation in a fixed cell, 2 runs (79 atoms, 9 k-points): 68 s (7 steps) and 3.1 min (18 steps) on 4 vCPUs.", "r²SCAN relaxation in a fixed cell, 13 runs (79 atoms, 9 k-points): from 30 s (8 steps) to 2.1 min (21 steps) on 16 vCPUs, summing to 13 min.", "r²SCAN relaxation in a fixed cell, 6 runs (9 k-points): from 4 s (80 atoms, 7 steps) to 7 s (79 atoms, 20 steps) on one H100 GPU, summing to 31 s.", "r²SCAN single point, 8 runs: from 7 s (8 atoms, 90 k-points) to 2.7 min (79 atoms, 9 k-points, spin-polarised) on 4 vCPUs, summing to 11 min.", "r²SCAN single point, 15 runs (79 atoms, 9 k-points, spin-polarised): 23 to 63 s each on 16 vCPUs, summing to 9.6 min.", "r²SCAN single point, 2 runs (79 atoms, spin-polarised): 4 s (9 k-points) and 4 s (3×3×3 k-mesh) on one H100 GPU.", "Together these used 7.3 vCPU-hours and 40 s of an H100.", "Its runs, timed or not, include those on the perfect crystal, but not any shared ones behind its element's energy."]}}